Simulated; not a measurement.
{"formula": "HfVAl", "space_group": "Imma", "property": "magnetocrystalline anisotropy and orbital moments", "method": {"name": "r²SCAN with spin–orbit coupling, in the projected form, by second variation, summed by tetrahedra, without the spins' canting", "program": "dft", "known_error": "On 20 ferromagnetic metals in our tests, given their measured structures and orders, it had the measured easy direction for 16 and the anisotropy constant within a factor of two for 10, but another order can reverse its sign. r²SCAN has no unique form for spins that can tilt. On 60 random magnets with small cells, in the DFT code but with smearing, older PAW data and coarser k-meshes, the spin–orbit part in its multicollinear form, which we trust less, differed from the projected form's by a median of 21%, and had the other sign for 6."}, "notes": ["With so heavy an element, second variation can be a third off a self-consistent result.", "The anisotropy is for 0 K, and includes the dipolar energy. We haven't tested the orbital moments against measurements.", "The remaining notes are on the crystal's structure and ground state.", "r²SCAN can give a metal moments that are too large, or that the real one lacks, and can choose the wrong order.", "r²SCAN's large moments on V made several metals' volumes over 5% too large in our tests."], "structure": {"cell": {"a": 5.237, "b": 5.282, "c": 7.549}, "sites": [["Hf", "4e", 0, 0.25, 0.6154], ["V", "4c", 0.25, 0.25, 0.25], ["Al", "4a", 0, 0, 0]], "relaxed_in": "r²SCAN", "starting_structure": "a calculated one from the Alexandria database"}, "values": {"anisotropy_constant_MJ_per_m3": 1.92, "anisotropy_energy_meV_per_magnetic_atom": 0.62, "easy_axis": "b", "direction_is_clear_of_the_k_point_error": true, "orbital_moments_μB": {"spins along b": {"V": -0.068}, "spins along a": {"V": -0.084}}}, "ground_state": {"method": "r²SCAN", "program": "dft", "energy_above_hull_meV_per_atom": 16, "magnetic_order": "antiferromagnetic"}, "notes_on_the_results": {"notes": ["In the calculated order, spins are opposed in all of the V–V pairs at 2.62 Å. The real crystal's pattern can be another.", "Spin–orbit coupling is added to the collinear state by second variation. In r²SCAN the spin moments within atomic spheres are V ±1.73 μB.", "The easiest direction is b. Spins along a cost 0.62 meV per magnetic atom more, and along c, the hardest, 0.63. The barrier between the first two is K = 1.92 MJ/m³, to within about 0.06 from the k-points and how they are summed.", "In meV per magnetic atom, the energy along a less that along b is made of +0.55 from spin–orbit coupling in second variation with smearing, +0.04 from removing the smearing and +0.03 from the dipolar fields between the atoms (without a sample's shape). Half the change in each element's spin–orbit energy is Hf +0.48, V +0.06, Al +0.00. That splits what two elements cause together equally between them, and would add up to the first part if second order were exact.", "Orbital moments are means over a site's atoms, projected on orthogonalised (Löwdin) atomic orbitals, in second variation, and positive where parallel to the atom's spin.", "The dipolar part is summed over the spin density of the run without spin–orbit coupling. It leaves out each atom's field on itself, taking an atom to be all the points that lie nearest to it. With touching spheres as the atoms, it would be +0.04 meV per magnetic atom, in place of +0.03.", "In its projected form, r²SCAN sees the spin density only along the direction that is being tested, so a tilt of the spins away from that direction has no exchange field. Symmetry lets the spins cant when they lie along some of these directions. The projected form leaves out the energy of that canting, which can exceed the whole anisotropy, and reverse its sign.", "The finest k-mesh has 6,615 points. The directions' energies are summed on it by tetrahedra, which have no smearing but converge more slowly with the k-mesh. The density, the spin and orbital moments and the elements' shares have a Gaussian smearing of 0.1 eV. The PAW data and the cutoff, of 429 eV, are the defaults of the DFT code."]}, "run_times": {"this_property": ["r²SCAN single point (12 atoms, 245 k-points, spin-polarised): 25 s on 8 vCPUs (Intel Xeon).", "NumPy and SciPy, dipolar sum over the spin density: 5 s on 8 vCPUs (Intel Xeon).", "r²SCAN single point with force-theorem magnetic anisotropy, continued from the converged state, 2 runs (12 atoms, 245 k-points, spin-polarised): 4.0 min (1,960-point k-mesh for the non-self-consistent bands) and 8.1 min (6,615-point k-mesh for the non-self-consistent bands) on 8 vCPUs (Intel Xeon).", "Together these used 1.7 vCPU-hours."]}}